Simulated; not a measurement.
{"formula": "BaLa2RuO7", "space_group": "P2_1/c", "property": "band gap", "method": {"name": "HSE06, without phonons or spin–orbit coupling", "program": "dft", "known_error": "In our one test on a magnet of a 4d or 5d metal HSE06's gap was about 2 eV wider than the measured one, and in 44 magnetic insulators of 3d metals it missed by 0.7 eV on average."}, "notes": ["Whether the gap is direct is judged in the zone of the magnetic cell, which is twice as large as the crystal's primitive cell and folds its bands.", "The remaining notes are on the crystal's structure and ground state.", "r²SCAN can choose the wrong magnetic order, or give one to a crystal that really has none."], "caution": "Some of these results are doubtful; see the notes after them.", "values": {"band_gap_eV": 1.3, "gap_type": "indirect, but nearly direct", "least_direct_gap_eV": 1.31}, "structure": {"cell": {"a": 8.771, "b": 5.803, "c": 12.829, "beta": 104.35}, "sites": [["Ba", "4e", 0.0132, 0.0226, 0.3629], ["La", "4e", 0.3008, 0.5166, 0.4203], ["La", "4e", 0.4326, 0.0071, 0.634], ["Ru", "4e", 0.2195, 0.0276, 0.1618], ["O", "4e", 0.0035, 0.0211, 0.154], ["O", "4e", 0.1918, 0.2416, 0.0446], ["O", "4e", 0.2042, 0.7393, 0.5641], ["O", "4e", 0.2438, 0.202, 0.7554], ["O", "4e", 0.2625, 0.6648, 0.7865], ["O", "4e", 0.442, 0.0405, 0.1741], ["O", "4e", 0.491, 0.2347, 0.4924]], "relaxed_in": "r²SCAN", "starting_structure": "a guess, made by putting other elements into another crystal's structure, and relaxing or resizing it with learned potentials"}, "ground_state": {"method": "r²SCAN", "program": "dft", "energy_above_hull_meV_per_atom": 0, "band_gap_eV": 0.16, "magnetic_order": "antiferromagnetic"}, "notes_on_the_results": {"notes": ["HSE06 can hold up moments and open a false gap in a compound of a 4d or 5d metal that is really a metal, as many ruthenates and molybdates are.", "The remaining notes are on the crystal's structure and ground state.", "The ground state leaves out spin–orbit coupling, which is strong on Ru, and can change or remove the moments, and with them the order and any gap."]}, "run_times": {"this_property": ["HSE06 single point with band energies (88 atoms, 6 k-points, bands at 3 k-points, spin-polarised): 3.0 min on 32 vCPUs (AMD EPYC)."]}}